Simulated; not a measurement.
{"formula": "Mn2B", "space_group": "I4/mcm", "property": "Bader charges", "method": {"name": "r²SCAN, with Bader's analysis of the density", "program": "our DFT code", "known_error": "In our tests on over 100 crystals, our DFT code's and VASP's mean charges of an element differed by 0.01 e in the median, and by about 0.3 e at most, in perchlorates, where our DFT code's match a calculation with all the electrons."}, "notes": ["Sites are numbered by element in the order of the structure's list, and are given only where an element's atoms differ by 0.05 e or more.", "A range is over the atoms of one site, which the magnetic order or its distortion makes unlike.", "A Bader charge is not an oxidation state: in a salt it's usually smaller, and in an alloy it also counts how the atoms share the space.", "Our own script averages the atoms' charges, and gives any maximum of the density on a bond between two like atoms of a non-metal or metalloid to those atoms.", "Electrons between the atoms, as in an electride, count as an atom's unless the density has a maximum there.", "The remaining notes are on the crystal's structure and ground state.", "r²SCAN can give a metal moments that are too large, or that the real one lacks, and can choose the wrong order."], "caution": "The crystal's structure or ground state is in some doubt; see the notes after the results.", "values": {"mean_charges_e": {"Mn": 0.42, "B": -0.84}, "charges_of_unlike_sites_e": {"Mn": {"from": 0.33, "to": 0.52}}, "mean_basin_volumes_Å3": {"Mn": 9.6, "B": 8.3}}, "structure": {"cell": {"a": 5.097, "c": 4.229}, "sites": [["Mn", "8h", 0.1625, 0.6625, 0], ["B", "4a", 0, 0, 0.25]], "relaxed_in": "r²SCAN", "starting_structure": "a measured one from the Crystallography Open Database"}, "ground_state": {"method": "r²SCAN", "program": "our DFT code", "energy_above_hull_meV_per_atom": 40, "magnetic_order": "ferrimagnetic"}, "notes_on_the_results": {"notes": ["The remaining notes are on the crystal's structure and ground state.", "In its magnetic order, a distortion strains the crystal by up to 1.0% and shifts atoms by up to 0.01 Å, which is averaged out in the structure that is given."]}, "run_times": {"this_property": ["Our DFT code, r²SCAN single point with Bader charges (6 atoms, 12×12×12 k-mesh, spin-polarised): 2.1 min on 4 vCPUs (AMD EPYC)."]}}